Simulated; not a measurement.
{"formula": "UVC2", "space_group": "Pnma", "property": "Bader charges", "method": {"name": "r²SCAN, with Bader's analysis of the density", "program": "our DFT code", "known_error": "In our tests on over 100 crystals, our DFT code's and VASP's mean charges of an element differed by 0.01 e in the median, and by about 0.3 e at most, in perchlorates, where our DFT code's match a calculation with all the electrons."}, "notes": ["Sites are numbered by element in the order of the structure's list, and are given only where an element's atoms differ by 0.05 e or more.", "A Bader charge is not an oxidation state: in a salt it's usually smaller, and in an alloy it also counts how the atoms share the space.", "Our own script averages the atoms' charges, and gives any maximum of the density on a bond between two like atoms of a non-metal or metalloid to those atoms.", "Electrons between the atoms, as in an electride, count as an atom's unless the density has a maximum there.", "The values leave out spin–orbit coupling.", "The remaining notes are on the crystal's structure and ground state.", "In our tests against measurement, r²SCAN bound uranium's carbides too weakly, by 0.05 to 0.3 eV per atom, and most where they have least carbon.", "DFT can miss strong correlation in the 5f bands of uranium, so the real states at the Fermi level may be quite different."], "values": {"mean_charges_e": {"U": 1.9, "V": 1.44, "C": -1.67}, "charges_of_unlike_sites_e": {"C1": -1.62, "C2": -1.72}, "mean_basin_volumes_Å3": {"U": 15.9, "V": 8.8, "C": 11.4}}, "structure": {"cell": {"a": 5.549, "b": 3.193, "c": 10.739}, "sites": [["U", "4c", 0.0788, 0.25, 0.1417], ["V", "4c", 0.4205, 0.25, 0.8999], ["C", "4c", 0.1665, 0.25, 0.7544], ["C", "4c", 0.2337, 0.25, 0.4906]], "relaxed_in": "r²SCAN", "starting_structure": "a calculated one from the Materials Project"}, "ground_state": {"method": "r²SCAN", "program": "our DFT code", "energy_above_hull_meV_per_atom": 0, "magnetic_order": "none"}, "run_times": {"this_property": ["Our DFT code, r²SCAN single point with Bader charges (16 atoms, 504 k-points): 30 s on 16 vCPUs (AMD EPYC)."]}}